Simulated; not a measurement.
{"formula": "Am4S7", "space_group": "P-42m", "property": "Bader charges", "method": {"name": "r²SCAN, with Bader's analysis of the density", "program": "our DFT code", "known_error": "In our tests on over 100 crystals, our DFT code's and VASP's mean charges of an element differed by 0.01 e in the median, and by about 0.3 e at most, in perchlorates, where our DFT code's match a calculation with all the electrons."}, "notes": ["Sites are numbered by element in the order of the structure's list, and are given only where an element's atoms differ by 0.05 e or more.", "A Bader charge is not an oxidation state: in a salt it's usually smaller, and in an alloy it also counts how the atoms share the space.", "Our own script averages the atoms' charges, and gives any maximum of the density on a bond between two like atoms of a non-metal or metalloid to those atoms.", "Electrons between the atoms, as in an electride, count as an atom's unless the density has a maximum there.", "The values leave out spin–orbit coupling.", "The remaining notes are on the crystal's structure and ground state.", "Nearly all the compounds of Am from which the hull is built are copies of like elements' compounds, so a missing competing phase is likelier than usual.", "A partly filled 5f shell has several states in r²SCAN, and a calculation can end in one that is up to 0.1 eV per atom above the lowest, with another gap and another ranking of the magnetic orders. In our tests against measurement, r²SCAN bound trivalent americium too weakly, by about 0.8 eV for each Am atom, and tetravalent by 0.4. So it can make americium divalent where it really isn't.", "The ground state's moments on americium are the spins alone, without the orbital moments that spin–orbit coupling brings. In trivalent americium, the usual kind, the orbital moment cancels the spin, so americium may really have no moment.", "r²SCAN puts the filled 5f levels of americium too high and the empty ones too low, which can close a gap, and then makes its magnetic order unreliable.", "r²SCAN can give a metal moments that are too large, or that the real one lacks, and can choose the wrong order."], "caution": "The crystal's structure or ground state is in some doubt; see the notes after the results.", "values": {"mean_charges_e": {"Am": 1.71, "S": -0.98}, "charges_of_unlike_sites_e": {"S1": -0.56, "S2": -0.82, "S3": -1.16}, "mean_basin_volumes_Å3": {"Am": 19.4, "S": 23.7}}, "structure": {"cell": {"a": 5.541, "c": 7.922}, "sites": [["Am", "4n", 0.2452, 0.2452, 0.2777], ["S", "1a", 0, 0, 0], ["S", "2e", 0.5, 0, 0], ["S", "4n", 0.255, 0.255, 0.6411]], "relaxed_in": "r²SCAN", "starting_structure": "a guess, made by putting other elements into another crystal's structure, with its cell estimated from like compounds, by learned potentials and a fit to DFT's volumes"}, "ground_state": {"method": "r²SCAN", "program": "our DFT code", "energy_above_hull_meV_per_atom": 59, "magnetic_order": "ferromagnetic"}, "notes_on_the_results": {"notes": ["The remaining notes are on the crystal's structure and ground state.", "Spin–orbit coupling takes the ground state's density of states at the Fermi level from 0.80 to 1.02 per eV per atom. So large a change may come from a sharp peak, and is then unreliable."]}, "run_times": {"this_property": ["Our DFT code, r²SCAN single point with Bader charges (11 atoms, 392 k-points, spin-polarised): 63 s on 16 vCPUs (Intel Xeon)."]}}